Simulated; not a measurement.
{"formula": "CeTcIrSi2", "space_group": "I-4m2", "property": "plasma frequency and Fermi velocity", "method": {"name": "r²SCAN", "program": "The DFT code and BoltzTraP2 26.3.1", "known_error": "In our tests on 28 metals, its plasma frequencies missed the measured ones by 13% in the median and were mostly too high, most of all in the magnets Fe and FeSn, at 1.7 and 2.6 times the measured."}, "notes": ["BoltzTraP2 interpolated the bands from 264 irreducible k-points. The sums over the Fermi surface are at 300 K, without spin–orbit coupling. The plasma frequency is Drude's, unscreened. All electrons are taken to have one mean free path λ, which isn't calculated. Correlations that make electrons heavier are left out.", "These are the figures of the magnetic order that is given, and can change much with that order.", "Where Ce's 4f states lie at the Fermi level, their correlation can make the real velocity and plasma frequency far lower.", "The remaining notes are on the crystal's structure and ground state.", "r²SCAN leaves the 4f electron of trivalent Ce at the Fermi level, which can make an insulator a metal. A partly filled 4f shell has several states in r²SCAN, and a calculation can end in one that is up to 0.1 eV per atom above the lowest.", "r²SCAN can give a metal moments that are too large, or that the real one lacks, and can choose the wrong order."], "structure": {"cell": {"a": 4.223, "c": 9.752}, "sites": [["Ce", "2a", 0, 0, 0], ["Tc", "2c", 0, 0.5, 0.25], ["Ir", "2d", 0, 0.5, 0.75], ["Si", "4e", 0, 0, 0.3672]], "relaxed_in": "r²SCAN", "starting_structure": "a calculated one from the Alexandria database"}, "values": {"plasma_frequency_eV": 2.77, "rms_fermi_velocity_1e5_m_per_s": 2.66, "resistivity_times_mean_free_path_1e-16_ohm_m2": 20.1, "lowest_plasma_frequency_eV": 2.28, "highest_plasma_frequency_eV": 3.55, "resistivity_times_mean_free_path_along_best_axis_1e-16_ohm_m2": 14.2, "resistivity_times_mean_free_path_along_worst_axis_1e-16_ohm_m2": 25.4, "spin_polarisation_of_current_percent": -43}, "ground_state": {"method": "r²SCAN", "program": "dft", "energy_above_hull_meV_per_atom": 0, "magnetic_order": "ferromagnetic"}, "notes_on_the_results": {"notes": ["The plasma frequency is 2.28 eV in the ab plane and 3.55 along c, with a root mean square of 2.77.", "The resistivity times λ is 25.4 × 10⁻¹⁶ Ω m² in the ab plane and 14.2 along c, with a harmonic mean of 20.1.", "The mean plasma frequency is 1.47 eV for the majority spin and 2.34 eV for the minority spin, which add in squares. In these sums the two spins have 0.47 and 0.25 states per eV and atom, with root-mean-square velocities of 1.76 and 3.79 × 10⁵ m/s. With one relaxation time, the current's spin polarisation is 43%, in favour of the minority spin."]}, "run_times": {"this_property": ["r²SCAN single point with band energies (5 atoms, 1,152 k-points, bands at 89 k-points, spin-polarised): 52 s on 4 vCPUs (Intel Xeon).", "r²SCAN single point with band energies, 2 runs (5 atoms, 1,152 k-points, spin-polarised): 19 s (bands at 264 k-points) and 36 s (bands at 320 k-points) on 16 vCPUs (Intel Xeon).", "BoltzTraP2, band interpolation and Boltzmann transport, 2 runs (5 atoms, 12 bands): 9 s (264 irreducible k-points) and 11 s (89 irreducible k-points) on 4 vCPUs (AMD EPYC).", "Together these used 19 vCPU-minutes."]}}